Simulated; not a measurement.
{"material": "amorphous Sc₂O₃", "defect": "Yb in place of Sc", "method": "These results are calculated by density functional theory, in the hybrid HSE06 unless a key names another functional. The film is modelled by 6 periodic cells, with no surface, which were chosen from 11 for a low energy and a wide gap. First the learned potential PET-MAD-S 1.6 quenched them from the melt at about 300 K/ps, with springs to keep hot anions from pairing. r²SCAN then aged each by keeping whichever of over 100 local disturbances lowered it, and r²SCAN+rVV10 relaxed it to zero stress. Plain r²SCAN then relaxed its atoms once more. Each site is a random Sc atom of a cell. The film only relaxes about the defect, and isn't melted or annealed with it, so an impurity that was there during growth may be bonded otherwise. Our plane-wave PAW DFT code relaxed each charge at fixed volume and spin, first in r²SCAN (500 eV) from distorted starts and from the neighbouring charges' structures, and then in HSE06 (450 eV) from the best of those, at Γ. Spin–orbit coupling and zero-point motion are left out. Charged cells have Kumagai and Oba's correction, and vertical levels that of Gake et al., both in our own code, with the film's dielectric constants from perturbation theory in r²SCAN, at Γ in one to three of its cells.", "known_error": "In our tests, mostly on vacancies, H and main-group guests in oxides and nitrides, a site's thermodynamic level in HSE06 moved by 0.05 eV in VASP at the same structures (root mean square), by 0.2 in a cell four times as large, and by 0.2 with 60% more starts, which moved a mean of six sites by 0.1. Most hardly moved, and a few by 1 eV or more. Those starts moved HSE06's vertical levels by 0.4 eV, and formation energies in both HSE06 and r²SCAN by 0.2, apart from two sites in Si₃N₄. Where we compared them, HSE06's gaps of such cells lay from about 1.5 eV under measured ones (SiO₂ and AlN) to about 1 over (Nb₂O₅), so whether a level near an edge is in a real film's gap isn't settled.", "check_against_measurements": "In HSE06, eleven vertical levels in amorphous oxides were 0.9 eV from measured absorption, photoemission and detrapping energies (root mean square), which misses our bar of 0.6, though an absorption also has the attraction that these leave out. The error in a change was 1.2 eV, against 2.1 for predicting none. HSE06's thermodynamic levels in two silicate glasses failed against redox potentials in melts: under 80% of pairs were in order, and changes were worse than predicting none. A melt compensates each charge and these cells don't, and the errors follow the defect's charge, by about 1 eV for each unit.", "warnings": ["Where a relaxed state has an unpaired hole on the film's anions, its spin was only tried parallel to the 4f shell's."], "definitions": "A level is the Fermi level at which two relaxed charges are equal in energy, whatever barrier lies between them. A vertical level keeps the atoms of its first charge, and has no attraction between electron and hole. Each method's edges are its own highest filled and lowest empty levels of the same cell with nothing added. They can be tail states, and they and the film's own traps can lie on the miscoordinated atoms that a fast quench leaves. U is the level at which a charge gains an electron less that at which it loses one. It is given only at sites where every carrier is on or beside the defect, and the spin on the Yb changes in both steps with no bond between anions made or broken, so its mean needn't be the difference of the mean levels. A carrier counts as spread if under about half of it lies in a sphere of 15 atoms' volume. So small a cell can't hold a shallow, hydrogen-like state. A state with no unpaired electron is spin-restricted. Each method has its own state of each charge, which is the lowest that it found, except that one with a spread carrier has to be 0.7 eV lower to count, and one with a carrier trapped elsewhere 0.5 eV. Charges that weren't tried can be lower, as the film itself can trap further carriers. A bond is any contact within 0.45 Å of the covalent radii's sum that no third atom bridges at over 80°. Formation energies have the Fermi level at the method's own valence edge, and exchange atoms with fcc Yb and hcp Sc. They leave out what the glass itself gained, where undoing the defect shows a gain. If the Yb held all the change, its formal valence would be the charge plus 3. An atom's spin or share is that in its Voronoi cell.", "charges_tried": ["+1", "0", "−1"], "site": "1 of 6", "place_angstrom": [9.91, 3.48, 7.35], "bonds_of_the_Sc_that_was_there_in_r2scan": "O at 1.96, O at 2.00, O at 2.03, O at 2.07, O at 2.10 Å", "the_host_cells_atoms_by_number_of_bonds_in_r2scan": {"O": {"3": 4, "4": 51, "5": 8}, "Sc": {"5": 5, "6": 28, "7": 9}}, "structure_before_relaxing_made_from_the_r2scan_host": {"lattice_angstrom": [[10.587, -0.174, -0.213], [-0.176, 10.63, -0.289], [-0.214, -0.291, 10.99]], "positions_angstrom": {"O1": [7.48, 3.01, 3.2], "O2": [3.32, 0.96, 7.5], "O3": [-0.55, 3.0, 2.89], "O4": [5.88, 6.0, 7.72], "O5": [9.11, 4.94, 4.16], "O6": [10.63, 7.21, -0.68], "O7": [1.96, 3.74, 3.18], "O8": [6.01, 0.62, 4.4], "O9": [0.87, 6.06, 4.44], "O10": [5.99, 0.37, 7.21], "O11": [0.23, 1.88, 7.98], "O12": [7.01, 1.21, 1.12], "O13": [8.42, 7.66, 8.18], "O14": [2.43, 4.16, 0.59], "O15": [3.97, 6.04, 3.98], "O16": [9.09, 2.67, 5.72], "O17": [1.48, 0.94, 2.59], "O18": [4.4, 0.67, 1.98], "O19": [3.49, 9.2, 10.51], "O20": [4.55, 3.31, 3.71], "O21": [0.5, -0.66, 5.64], "O22": [2.6, 6.56, 9.96], "O23": [5.33, 4.01, 9.64], "O24": [2.89, 8.97, 2.22], "O25": [9.31, 7.38, 5.75], "O26": [5.19, 6.77, 10.14], "O27": [-0.22, 4.79, 1.1], "O28": [3.44, 3.02, 5.84], "O29": [7.9, 5.2, 9.62], "O30": [2.44, 8.06, 5.37], "O31": [6.29, 8.31, 6.71], "O32": [7.9, 6.44, 2.11], "O33": [9.21, 9.9, 1.28], "O34": [9.3, -0.58, 9.27], "O35": [10.46, 4.31, 9.16], "O36": [2.51, 6.45, 1.64], "O37": [7.63, 8.29, 3.86], "O38": [5.74, 8.94, 1.67], "O39": [5.2, 6.13, 1.6], "O40": [1.0, 9.9, 7.99], "O41": [2.87, 3.74, 8.76], "O42": [10.04, 1.95, 0.08], "O43": [3.47, 8.77, 7.67], "O44": [2.17, 1.66, -0.06], "O45": [3.41, 0.31, 4.92], "O46": [8.41, 10.31, 6.4], "O47": [7.67, 4.02, 0.64], "O48": [0.85, 4.42, 6.59], "O49": [7.68, 2.36, 9.05], "O50": [4.76, 1.13, 10.14], "O51": [6.19, 9.74, 9.3], "O52": [3.43, 5.86, 6.79], "O53": [4.94, 3.3, 1.1], "O54": [5.1, 8.5, 4.46], "O55": [0.17, 8.19, 3.0], "O56": [0.59, 7.31, 7.88], "O57": [0.76, 9.56, 10.6], "O58": [7.57, 7.7, 10.86], "O59": [9.23, 0.4, 3.84], "O60": [1.06, 2.11, 5.28], "O61": [6.05, 3.31, 6.33], "O62": [6.46, 5.66, 4.92], "O63": [8.41, 4.9, 7.05], "Sc64": [0.43, 0.69, 9.72], "Sc65": [6.79, 9.69, 5.19], "Sc66": [2.12, 2.69, 7.25], "Sc67": [1.84, 8.38, 9.21], "Sc68": [9.62, 8.96, -0.51], "Sc69": [0.35, 4.0, 4.53], "Sc70": [4.34, 7.64, 6.19], "Sc71": [6.87, 6.0, 0.25], "Sc72": [2.42, 10.6, 0.84], "Sc73": [9.07, 3.46, 10.37], "Sc74": [7.63, 3.8, 5.05], "Sc75": [2.07, 7.37, 3.38], "Sc76": [7.68, 0.33, 8.44], "Sc77": [1.48, 6.38, 6.34], "Sc78": [4.59, -0.18, 8.61], "Sc79": [3.7, 4.7, 2.22], "Sc80": [9.48, 6.92, 3.88], "Sc81": [7.75, 8.57, 1.82], "Sc82": [3.38, 2.72, 10.42], "Sc83": [4.92, 1.54, 5.99], "Sc84": [3.99, 7.6, 0.64], "Sc85": [2.63, 2.05, 4.07], "Sc86": [4.37, 9.93, 3.23], "Sc87": [5.88, 6.88, 3.39], "Sc88": [9.96, 0.89, 5.66], "Sc89": [6.76, 4.19, 8.17], "Sc90": [5.75, 2.14, 2.66], "Sc91": [8.86, 1.32, 2.06], "Sc92": [9.84, 8.84, 7.05], "Sc93": [1.0, 2.92, 1.47], "Sc94": [9.56, 6.1, 8.72], "Sc95": [1.3, 5.83, 0.1], "Sc96": [4.56, 4.62, 5.35], "Sc97": [8.75, 4.43, 2.25], "Sc98": [5.46, 10.43, 0.2], "Sc99": [2.15, 9.95, 6.21], "Sc100": [6.19, 2.47, 10.73], "Sc101": [4.03, 5.48, 8.83], "Sc102": [7.51, 6.69, 6.39], "Sc103": [6.52, 7.75, 8.96], "Sc104": [0.09, 10.14, 3.21], "Yb105": [9.91, 3.48, 7.35]}}, "gap_in_hse06_ev": 5.59, "gap_in_r2scan_ev": 4.3, "levels": [{"charges": "+1/0", "above_valence_edge_in_hse06_ev": 0.87, "below_conduction_edge_in_hse06_ev": 4.72, "above_valence_edge_in_r2scan_ev": 0.12, "notes_on_hse06": ["Here a carrier lies mainly on the film's atoms beyond the defect's first neighbours at charge +1, in a trap that the film has anyway or that the defect made."]}, {"charges": "0/−1", "above_valence_edge_in_hse06_ev": 4.42, "below_conduction_edge_in_hse06_ev": 1.17, "above_valence_edge_in_r2scan_ev": 2.93}], "vertical_levels": [{"from_charge": "0", "to_charge": "−1", "above_valence_edge_in_hse06_ev": 5.41, "below_conduction_edge_in_hse06_ev": 0.18}, {"from_charge": "−1", "to_charge": "0", "above_valence_edge_in_hse06_ev": 3.39, "below_conduction_edge_in_hse06_ev": 2.2}], "gained_by_the_glass_itself_in_hse06_ev": 0.02, "states_in_hse06": [{"charge": "+1", "unpaired_electrons": 2, "carriers": "some trapped elsewhere in the film", "lowest_of_the_charges_tried_at_fermi_levels": "below 0.87 eV", "formation_energy_in_r2scan_ev": 1.55, "correction_included_in_hse06_ev": 0.22, "bonds_of_the_added_Yb": "O at 2.09, O at 2.09, O at 2.11, O at 2.19, O at 2.19, O at 2.90 Å", "atoms_with_most_spin": [{"atom": "Yb105", "spin": 0.98}, {"atom": "O3", "spin": 0.54, "from_the_added_atom_angstrom": 4.9, "bonds": "Sc at 2.12, Sc at 2.14, Sc at 2.18, Sc at 2.23 Å"}, {"atom": "O27", "spin": 0.42, "from_the_added_atom_angstrom": 4.7, "bonds": "Sc at 2.10, Sc at 2.18, Sc at 2.30, Sc at 2.31 Å"}], "other_minima": [{"uncorrected_energy_over_this_in_hse06_ev": 0.41, "unpaired_electrons": 2}], "unpaired_electrons_tried_in_either_method": [2], "starts": {"HSE06": 3, "r²SCAN": 8}, "largest_force_ev_per_angstrom": 0.029, "relaxed_positions_of_atoms_that_moved_over_0.15_angstrom": {"O1": [7.35, 3.16, 3.3], "O3": [-0.6, 3.1, 2.76], "O6": [10.55, 7.13, -0.57], "O11": [0.37, 1.79, 7.98], "O16": [8.81, 2.48, 5.89], "O27": [-0.26, 4.69, 1.31], "O35": [10.47, 4.32, 9.34], "O59": [9.35, 0.53, 3.66], "Sc69": [0.42, 4.11, 4.47], "Sc91": [8.95, 1.21, 1.79], "Sc97": [8.54, 4.46, 2.36]}}, {"charge": "0", "unpaired_electrons": 1, "carriers": "on or beside the defect", "lowest_of_the_charges_tried_at_fermi_levels": "above 0.87 eV and below 4.42 eV", "formation_energy_in_r2scan_ev": 1.68, "bonds_of_the_added_Yb": "O at 2.08, O at 2.11, O at 2.14, O at 2.15, O at 2.17, O at 2.92 Å", "atoms_with_most_spin": [{"atom": "Yb105", "spin": 0.98}], "unpaired_electrons_tried_in_either_method": [1], "starts": {"HSE06": 2, "r²SCAN": 8}, "largest_force_ev_per_angstrom": 0.045, "relaxed_positions_of_atoms_that_moved_over_0.15_angstrom": {"O42": [10.21, 2.08, -0.2], "O59": [9.12, 0.28, 4.02], "Sc91": [8.61, 1.32, 2.44]}}, {"charge": "−1", "unpaired_electrons": 0, "carriers": "on or beside the defect", "lowest_of_the_charges_tried_at_fermi_levels": "above 4.42 eV", "formation_energy_in_r2scan_ev": 4.61, "correction_included_in_hse06_ev": -0.06, "bonds_of_the_added_Yb": "O at 2.20, O at 2.22, O at 2.22, O at 2.22, O at 2.25, O at 2.94 Å", "unpaired_electrons_tried_in_either_method": [0], "starts": {"HSE06": 1, "r²SCAN": 10}, "largest_force_ev_per_angstrom": 0.038, "relaxed_positions_of_atoms_that_moved_over_0.15_angstrom": {"O3": [-0.67, 2.86, 2.81], "O6": [10.72, 7.36, -0.72], "O11": [0.38, 1.7, 7.9], "O16": [9.15, 2.67, 5.55], "O33": [9.12, 9.96, 1.39], "O35": [10.54, 4.49, 9.34], "O42": [10.24, 2.12, -0.26], "O59": [9.1, 0.24, 4.08], "O63": [8.27, 4.92, 6.95], "Sc67": [1.73, 8.32, 9.3], "Sc88": [10.02, 0.9, 5.8], "Sc90": [5.63, 2.22, 2.59], "Sc91": [8.54, 1.31, 2.52], "Yb105": [9.88, 3.45, 7.5]}}]}